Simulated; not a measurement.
{"formula": "Gd5Rh3", "space_group": "P6_3/mcm", "property": "electric field gradients and quadrupole couplings", "method": {"name": "r²SCAN", "program": "dft", "known_error": "In our tests on 74 crystals, none a known magnet or with a U, 83 quadrupole couplings lay typically 10% from the measured ones, but small ones can be far off, and in four salts with nearly degenerate d orbitals Fe's Mössbauer splittings were mostly 1.6 to 3 times too large."}, "notes": ["The gradients are for atoms at rest. Vzz is the tensor's principal value of largest size. A coupling is the size of eQVzz/h, for the isotope's tabulated quadrupole moment Q (Stone, IAEA, INDC(NDS)-0833, 2021). A site's number counts its element's sites in the structure's order.", "Spin–orbit coupling is left out, which can move the gradients at and beside Gd. In our tests it moved some heavy elements' by next to nothing, and Bi's in Bi₂Se₃ by over half.", "The gradient at Gd1 and Gd2 is less sure than the known error says: in our tests on three metals, Gd's was 0.4 to 1.6 times the measured one.", "The gradients are those of the magnetic state, whose order, uneven filling of the orbitals or slight distortion can give a site a gradient or an asymmetry that the structure's symmetry forbids. Where it makes a site's atoms differ, the largest is given. An NQR line leaves out the hyperfine field of that order, which would split it.", "The remaining notes are on the crystal's structure and ground state.", "r²SCAN can choose the wrong magnetic order in a metal."], "caution": "Some of these results are doubtful; see the notes after them.", "values": {"sites": {"Gd1": {"Vzz_1e21_V_per_m2": 12.3, "asymmetry": 0.0, "Vzz_axis": "along c (towards a neighbouring Gd)", "isotope": "155Gd", "quadrupole_coupling_size_MHz": 378, "highest_NQR_line_MHz": 189}, "Gd2": {"Vzz_1e21_V_per_m2": 5.43, "asymmetry": 0.28, "Vzz_axis": "at right angles to c (towards a neighbouring Rh)", "isotope": "155Gd", "quadrupole_coupling_size_MHz": 167, "highest_NQR_line_MHz": 84.4}, "Rh": {"Vzz_1e21_V_per_m2": -7.62, "asymmetry": 0.32}}}, "structure": {"cell": {"a": 8.283, "c": 6.416}, "sites": [["Gd", "4d", "1/3", "2/3", 0], ["Gd", "6g", 0.2536, 0, 0.25], ["Rh", "6g", 0.6063, 0, 0.25]], "relaxed_in": "r²SCAN", "starting_structure": "a calculated one from the Open Quantum Materials Database"}, "ground_state": {"method": "r²SCAN", "program": "dft", "energy_above_hull_meV_per_atom": 20, "magnetic_order": "ferromagnetic", "kind_of_order_is_decided_in_this_method": false}, "notes_on_the_results": {"notes": ["At Rh, a coarser mesh of k-points may change the gradient by up to a quarter, or by 0.04 × 10²¹ V/m² where it is small.", "The remaining notes are on the crystal's structure and ground state.", "The magnetic order is undecided, since the lowest states are too close to rank with confidence."]}, "run_times": {"this_property": ["r²SCAN single point with electric field gradients, 2 runs (16 atoms, spin-polarised): 95 s (288 k-points) and 2.3 min (640 k-points) on 16 vCPUs (AMD EPYC)."]}}